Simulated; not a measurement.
{"formula": "Ti4Al", "space_group": "Imma", "property": "electric field gradients and quadrupole couplings", "method": {"name": "r²SCAN", "program": "dft", "known_error": "In our tests on 74 crystals, none a known magnet or with a U, 83 quadrupole couplings lay typically 10% from the measured ones, but small ones can be far off, and in four salts with nearly degenerate d orbitals Fe's Mössbauer splittings were mostly 1.6 to 3 times too large."}, "notes": ["The gradients are for atoms at rest. Vzz is the tensor's principal value of largest size. A coupling is the size of eQVzz/h, for the isotope's tabulated quadrupole moment Q (Stone, IAEA, INDC(NDS)-0833, 2021). A site's number counts its element's sites in the structure's order.", "The gradients are those of the magnetic state, whose order, uneven filling of the orbitals or slight distortion can give a site a gradient or an asymmetry that the structure's symmetry forbids. Where it makes a site's atoms differ, the largest is given. An NQR line leaves out the hyperfine field of that order, which would split it.", "The remaining notes are on the crystal's structure and ground state.", "r²SCAN can give a metal moments that are too large, or that the real one lacks, and can choose the wrong order."], "caution": "Some of these results are doubtful; see the notes after them.", "structure": {"cell": {"a": 4.501, "b": 5.559, "c": 13.465}, "sites": [["Ti", "4a", 0, 0, 0], ["Ti", "4e", 0, 0.25, 0.3972], ["Ti", "8h", 0, 0.0003, 0.1998], ["Al", "4e", 0, 0.25, 0.6106]], "relaxed_in": "r²SCAN", "starting_structure": "a calculated one from the Alexandria database"}, "values": {"sites": {"Ti1": {"Vzz_1e21_V_per_m2": 1.71, "asymmetry": 0.25, "isotope": "49Ti", "quadrupole_coupling_size_MHz": 10.2, "highest_NQR_line_MHz": 2.17}, "Ti2": {"Vzz_1e21_V_per_m2": 1.44, "asymmetry": 0.99, "isotope": "49Ti", "quadrupole_coupling_size_MHz": 8.62, "highest_NQR_line_MHz": 1.65}, "Ti3": {"Vzz_1e21_V_per_m2": -0.36, "asymmetry": 0.53, "isotope": "49Ti", "quadrupole_coupling_size_MHz": 2.17, "highest_NQR_line_MHz": 0.451}, "Al": {"Vzz_1e21_V_per_m2": -0.24, "asymmetry": 0.27, "Vzz_axis": "along b (towards a neighbouring Ti)", "isotope": "27Al", "quadrupole_coupling_size_MHz": 0.849, "highest_NQR_line_MHz": 0.251}}}, "ground_state": {"method": "r²SCAN", "program": "dft", "energy_above_hull_meV_per_atom": 47, "magnetic_order": "antiferromagnetic"}, "notes_on_the_results": {"notes": ["By Löwdin's projections, Al's p orbital along the axis of Vzz holds 0.92 electrons, and the two across it 0.97 each on average. These counts move charge from anions to cations, so they compare only between sites with like neighbours, and to about 0.03 electron. In our tests an imbalance of under 0.2 electron followed the gradient poorly.", "At Ti1, Ti2 and Ti3, a coarser mesh of k-points may change the gradient by up to a quarter, or by 0.04 × 10²¹ V/m² where it is small.", "Where the asymmetry is near 1, Vzz's sign and axis say little."]}, "run_times": {"this_property": ["r²SCAN single point with electric field gradients, 2 runs (20 atoms, spin-polarised): 2.1 min (270 k-points) and 3.9 min (560 k-points) on 16 vCPUs (Intel Xeon).", "r²SCAN single point (20 atoms, 270 k-points, spin-polarised): 2.0 min on 16 vCPUs (Intel Xeon).", "Together these used 2.1 vCPU-hours."]}}